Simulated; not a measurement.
{"formula": "Ge7F16", "space_group": "Cc", "property": "surface energy and band edges", "of": {"face": "(2 0 1)", "terminations": ["F, with GeF at 0.19 Å beneath it as cut", "Ge, with F at 0.12 Å, F at 0.23 Å, F at 0.31 Å, F at 0.40 Å, Ge at 0.53 Å and F at 0.73 Å beneath it as cut"]}, "method": {"name": "r²SCAN+rVV10 on a slab", "program": "dft"}, "notes": ["The cut breaks 2.0 Ge–F (1.92 to 1.94 Å) bonds per nm², besides 3.0 Ge–F (2.46 to 2.62 Å) contacts, for the two new faces together.", "The slab's two sides differ, so its energy and stress are their means, and any pair of numbers is in the order of the terminations.", "The slab is bare and stoichiometric. A learned potential (PET-OMat) chose its cut.", "The remaining notes are on the crystal's structure and ground state.", "The gap of a halide in r²SCAN+rVV10 is typically 25 to 35% too narrow, by our tests."], "caution": "Some of these results are doubtful; see the notes after them.", "structure": {"cell": {"a": 17.753, "b": 7.405, "c": 10.041, "beta": 89.93}, "sites": [["Ge", "4a", 0, 0.0583, 0], ["Ge", "4a", 0.0712, 0.4144, 0.6649], ["Ge", "4a", 0.1373, 0.1462, 0.2889], ["Ge", "4a", 0.2181, 0.3239, 0.95], ["Ge", "4a", 0.282, 0.1679, 0.5973], ["Ge", "4a", 0.3529, 0.3911, 0.2349], ["Ge", "4a", 0.4257, 0.0692, 0.8897], ["F", "4a", 0.0624, 0.1428, 0.4365], ["F", "4a", 0.069, 0.3287, 0.2165], ["F", "4a", 0.0784, 0.0234, 0.7126], ["F", "4a", 0.138, 0.4568, 0.9039], ["F", "4a", 0.1598, 0.143, 0.0077], ["F", "4a", 0.2186, 0.4269, 0.1117], ["F", "4a", 0.2189, 0.2257, 0.7831], ["F", "4a", 0.2802, 0.4941, 0.3898], ["F", "4a", 0.3004, 0.1954, 0.9901], ["F", "4a", 0.338, 0.023, 0.7026], ["F", "4a", 0.3481, 0.3659, 0.6574], ["F", "4a", 0.3734, 0.136, 0.4486], ["F", "4a", 0.4312, 0.4956, 0.3457], ["F", "4a", 0.4464, 0.3779, 0.0875], ["F", "4a", 0.4896, 0.1147, 0.292], ["F", "4a", 0.4931, 0.0079, 0.0452]], "relaxed_in": "r²SCAN+rVV10", "starting_structure": "a calculated one from the Materials Project", "slab": {"atoms": 138, "thickness_A": 20.0, "surface_cell": {"a": 7.4, "b": 13.9, "gamma": 105.5}}}, "values": {"mean_surface_energy_J_per_m2": null, "ionisation_energy_eV": null, "electron_affinity_eV": null}, "ground_state": {"method": "r²SCAN+rVV10", "program": "dft", "energy_above_hull_meV_per_atom": 9, "magnetic_order": "none"}, "notes_on_the_results": {"notes": ["As cut, the slab has an electric field inside, from a polar cut or from charge that passes between its sides, and it wasn't relaxed. Another termination of this face needn't have one. Such a field tilts a slab's levels, and makes its energy depend on its thickness. So its figures are unreliable, and none is given as a value."], "on_the_method": {"known_error": "None applies, since it gives no value."}}, "run_times": {"this_property": ["The learned potential PET-OMat, first guess at the structure, which DFT may not use (46 atoms): 18 s on 4 vCPUs (AMD EPYC).", "The learned potential PET-OMat, screening and relaxations of candidate slabs, 6 runs: from 2.1 min (at most 128 atoms, 1 face) to 11 min (at most 200 atoms, 8 faces) on 16 vCPUs, summing to 33 min.", "r²SCAN+rVV10 single point, 31 runs: from 13 s (46 atoms, 3×3×3 k-mesh) to 22 min (138 atoms, 48 k-points, cell with vacuum) on 16 vCPUs, summing to 2.3 h.", "r²SCAN+rVV10 relaxation in a fixed cell, 2 runs (6 k-points, cell with vacuum): 3.0 min (92 atoms, 12 steps) and 9.7 min (138 atoms, 20 steps) on 16 vCPUs (AMD EPYC).", "r²SCAN+rVV10 single point with band energies, 2 runs: 10 s (46 atoms, 12 k-points, bands at 1 k-point) and 5.4 min (138 atoms, 6 k-points, bands at 17 k-points, cell with vacuum) on 16 vCPUs (AMD EPYC).", "HSE06 single point with band energies (46 atoms, 12 k-points, bands at 1 k-point): 43 s on 32 vCPUs (AMD EPYC).", "Together these used 51 vCPU-hours.", "These runs were for 11 cuts of its faces together."]}}